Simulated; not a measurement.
{"formula": "Mg2MoPd9", "space_group": "P4/mmm", "property": "relaxed structure and formation energy", "method": {"name": "r²SCAN", "program": "dft", "known_error": "On alloys and other crystals with few anions or none in our tests, it missed measured formation enthalpies by 0.05 eV per atom and volumes by 1.5% on average. Its competing phases and elements may have used any of our builds. Put on one zero, their energies agreed within 0.13 meV per atom in nine of ten, but about one magnetic run in fifty ended in another state."}, "notes": ["A learned potential took the relaxation's first steps, and DFT finished it. No distortion of lower symmetry was looked for, except any that an order of spins or orbitals brings, so the crystal may be unstable against one.", "The hull is built from a list of measured and predicted phases of these elements, in the same method. Most of those were relaxed by a learned potential and then loosely by DFT, which in a few left the potential's cell as it was.", "In our tests the cohesive energies of 22 transition metals missed by 0.4 eV per atom on average, and a compound carries its elements' errors in proportion.", "The states at the Fermi level are averaged over about 0.1 eV.", "A label such as Pd1 counts that element's sites, in the structure's order.", "The formation energy is relative to hcp Mg, bcc Mo and fcc Pd (ferromagnetic in r²SCAN, unlike the real metal; the moments lower that metal by about 10 meV per Pd atom).", "Our list of phases has no other structure of this formula, so none was compared."], "values": {"formation_energy_eV_per_atom": -0.342, "energy_above_hull_meV_per_atom": 12, "cohesive_energy_eV_per_atom": 4.17, "band_gap_eV": 0.0, "states_at_fermi_level_per_eV_per_atom": 0.64, "unenhanced_sommerfeld_coefficient_mJ_per_K2_per_mol_of_atoms": 1.51, "density_g_per_cm3": 10.12, "volume_Å3_per_atom": 15.08, "magnetic_order": "none", "dimensions_of_bonding": 3, "is_polar": false, "nearest_neighbours_Å": {"Mo–Pd": 2.72, "Pd–Pd": 2.72, "Mg–Pd": 2.75}, "neighbours": {"Mg": "12 Pd (4 at 2.75, 4 at 2.76 and 4 at 2.87 Å) [cuboctahedron]", "Mo": "12 Pd (8 at 2.72 and 4 at 2.76 Å) [cuboctahedron]", "Pd1": "8 Pd at 2.72 Å and 4 Mo at 2.76 Å [cuboctahedron]", "Pd2": "4 Mg at 2.75 Å and 8 Pd (4 at 2.76 and 4 at 2.82 Å) [cuboctahedron]", "Pd3": "4 Mg at 2.76 Å and 8 Pd (4 at 2.81 and 4 at 2.82 Å) [cuboctahedron]", "Pd4": "2 Mo at 2.72 Å, 8 Pd (2 at 2.72, 4 at 2.76 and 2 at 2.81 Å) and 2 Mg at 2.87 Å [cuboctahedron]"}, "shortest_distances_of_other_pairs_Å": {"Mg–Mg": 3.88, "Mo–Mo": 3.91, "Mg–Mo": 3.99}, "lowest_mixture_of_other_formulas": [{"formula": "MgMoPd6", "space_group": "P4/mmm", "share_of_atoms": 0.667, "formation_energy_eV_per_atom": -0.295, "structure_is_by_analogy": true}, {"formula": "MgPd3", "space_group": "I4/mmm", "share_of_atoms": 0.333, "formation_energy_eV_per_atom": -0.471, "structure_is_from": "the Materials Project"}], "energy_above_that_mixture_meV_per_atom": 12}, "structure": {"cell": {"a": 3.906, "c": 11.859}, "sites": [["Mg", "2g", 0, 0, 0.3364], ["Mo", "1a", 0, 0, 0], ["Pd", "1c", 0.5, 0.5, 0], ["Pd", "2e", 0, 0.5, 0.5], ["Pd", "2h", 0.5, 0.5, 0.329], ["Pd", "4i", 0, 0.5, 0.1592]], "relaxed_in": "r²SCAN", "before_relaxation": {"source": "a calculated one from the Alexandria database", "space_group": "P4/mmm", "cell": {"a": 3.944, "c": 11.951}, "sites": [["Mg", "2g", 0, 0, 0.3363], ["Mo", "1a", 0, 0, 0], ["Pd", "1c", 0.5, 0.5, 0], ["Pd", "2e", 0, 0.5, 0.5], ["Pd", "2h", 0.5, 0.5, 0.3293], ["Pd", "4i", 0, 0.5, 0.1595]]}}, "notes_on_the_results": {"notes": ["No lower state came from starting with parallel or opposed spins. The first, coarse run had moments, which died in the relaxation."]}, "run_times": {"relaxation_and_ground_state": ["The learned potential PET-MAD, first guess at the structure, which DFT may not use (12 atoms): 12 s on 4 vCPUs (AMD EPYC).", "r²SCAN single point, 9 runs (12 atoms): from 15 s (196 k-points, light settings) to 35 s (243 k-points, spin-polarised, light settings) on 4 vCPUs (Intel Xeon), summing to 3.4 min.", "r²SCAN single point, 3 runs (24 atoms, spin-polarised, light settings): from 29 s (128 k-points) to 31 s (98 k-points) on 16 vCPUs (Intel Xeon), summing to 90 s.", "r²SCAN relaxation, 2 runs (12 atoms, 196 k-points, spin-polarised, 4 steps): 19 s each on 16 vCPUs (Intel Xeon).", "r²SCAN single point with band energies (12 atoms, 256 k-points, bands at 126 k-points): 7 s on 16 vCPUs (AMD EPYC).", "Together these used 50 vCPU-minutes."]}}